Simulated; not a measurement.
{"formula": "Cs2SnI4Br2", "space_group": "C2/m", "property": "Bader charges", "method": {"name": "r²SCAN+rVV10, with Bader's analysis of the density", "program": "our DFT code", "known_error": "In our tests on over 100 crystals, our DFT code's and VASP's mean charges of an element differed by 0.01 e in the median, and by about 0.3 e at most, in perchlorates, where our DFT code's match a calculation with all the electrons."}, "notes": ["A Bader charge is not an oxidation state: in a salt it's usually smaller, and in an alloy it also counts how the atoms share the space.", "Our own script averages the atoms' charges, and gives any maximum of the density on a bond between two like atoms of a non-metal or metalloid to those atoms.", "The values leave out spin–orbit coupling."], "caution": "The crystal's structure or ground state is in some doubt; see the notes after the results.", "values": {"mean_charges_e": {"Cs": 0.84, "Sn": 1.49, "I": -0.49, "Br": -0.6}, "mean_basin_volumes_Å3": {"Cs": 39.3, "Sn": 16.7, "I": 48.0, "Br": 39.8}}, "structure": {"cell": {"a": 13.805, "b": 8.098, "c": 8.124, "beta": 126.07}, "sites": [["Cs", "4i", 0.2497, 0, 0.7597], ["Sn", "2a", 0, 0, 0], ["I", "8j", 0.0076, 0.2497, 0.2567], ["Br", "4i", 0.2372, 0, 0.2238]], "relaxed_in": "r²SCAN+rVV10", "starting_structure": "a calculated one from the Alexandria database"}, "ground_state": {"method": "r²SCAN+rVV10", "program": "our DFT code", "energy_above_hull_meV_per_atom": 9, "magnetic_order": "none"}, "notes_on_the_results": {"notes": ["The remaining notes are on the crystal's structure and ground state.", "In r²SCAN+rVV10, a gap as narrow as this crystal's is often half the real one, or less."]}, "run_times": {"this_property": ["Our DFT code, r²SCAN+rVV10 single point with Bader charges (9 atoms, 5×5×5 k-mesh): 15 s on 16 vCPUs (Intel Xeon)."]}}